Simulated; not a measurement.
{"formula": "Ag2WO4", "space_group": "Pnnm", "property": "a calculation that gave no result", "of": "the optical frequencies, with the atoms that move in each", "method": {"name": "lattice dynamics at Γ, starting from the crystal as relaxed in SCAN", "program": "VASP 6.6.1", "in_general": "The harmonic frequencies at the zone centre of the primitive cell are calculated in the ground state's own method and magnetic order, for a metal or an insulator. They leave out the longitudinal shift, anharmonicity and the rest of the zone, so they can't show that a crystal is stable. Against 15 or more crystals' measurements, r²SCAN's and HSE06's highest frequency was typically 2 or 3% off, more if soft. Our DFT code gives the force constants, or VASP the forces on displaced atoms, from which our own scripts take them. The scripts impose the crystal's symmetry and the acoustic sum rule, and find the modes."}, "notes": ["Its times may leave out other runs that it had begun."], "structure": {"cell": {"a": 5.763, "b": 11.071, "c": 11.805}, "sites": [["Ag", "2a", 0, 0, 0], ["Ag", "2c", 0, 0.5, 0], ["Ag", "4e", 0, 0, 0.3651], ["Ag", "8h", 0.0352, 0.2356, 0.1793], ["W", "4f", 0, 0.5, 0.3477], ["W", "4g", 0.4437, 0.7548, 0], ["O", "4g", 0.1687, 0.6735, 0], ["O", "4g", 0.3584, 0.0928, 0], ["O", "8h", 0.1019, 0.8099, 0.3827], ["O", "8h", 0.1856, 0.5804, 0.2547], ["O", "8h", 0.2128, 0.3757, 0.3855]], "relaxed_in": "SCAN", "starting_structure": "a calculated one from the Materials Project"}, "notes_on_the_results": {"notes": ["It was stopped before it finished."]}, "run_times": {"this_calculation": ["VASP, SCAN forces in one displaced cell for Γ phonons, 89 runs (56 atoms, 24 k-points): 32 min to 1.7 h each on 16 vCPUs, summing to 76 h."]}}